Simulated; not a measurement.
{"formula": "Ag2CuF4", "space_group": "Cmmm", "property": "relaxed structure and formation energy", "method": {"name": "r²SCAN", "program": "dft", "known_error": "On oxides and halides in our tests, it missed measured formation enthalpies by 0.07 eV per atom and volumes by 1% on average. Its competing phases and elements may have used one too. Put on one zero, their energies agreed within 0.13 meV per atom in nine of ten, but about one magnetic run in fifty ended in another state."}, "notes": ["A learned potential took the relaxation's first steps, and DFT finished it. No distortion of lower symmetry was looked for, except any that an order of spins or orbitals brings, so the crystal may be unstable against one.", "The hull is built from a list of measured and predicted phases of these elements, in the same method. Most of those were relaxed by a learned potential and then loosely by DFT, which in a few left the potential's cell as it was.", "In our tests the cohesive energies of 22 transition metals missed by 0.4 eV per atom on average, and a compound carries its elements' errors in proportion.", "A label such as F1 counts that element's sites, in the structure's order.", "The formation energy is relative to fcc Ag, fcc Cu and F₂ molecules.", "Its gap is called direct or indirect in the zone of the magnetic cell, which is twice as large as the crystal's primitive cell and folds its bands.", "r²SCAN can choose the wrong magnetic order, or give one to a crystal that really has none."], "caution": "Some of these results are doubtful; see the notes after them.", "values": {"formation_energy_eV_per_atom": -1.404, "energy_above_hull_meV_per_atom": 60, "cohesive_energy_eV_per_atom": 3.28, "band_gap_eV": 0.97, "gap_is_direct": true, "least_direct_gap_eV": 0.97, "density_g_per_cm3": 5.25, "volume_Å3_per_atom": 16.04, "magnetic_order": "antiferromagnetic", "kind_of_order_is_decided_in_this_method": false, "net_moment_μB_per_formula_unit": 0.0, "dimensions_of_bonding": 3, "is_polar": false, "nearest_neighbours_Å": {"Cu–F": 1.88, "Ag–F": 2.36}, "neighbours": {"Ag": "6 F (2 at 2.36 and 4 at 2.53 Å) and 2 Ag at 3.16 Å", "Cu": "6 F (2 at 1.88 and 4 at 2.11 Å, the nearest two 180° apart) [CuF₆ octahedron, uneven bonds, angles 83 to 97°]", "F1": "2 Cu at 2.11 Å (97° apart) and 2 Ag at 2.36 Å", "F2": "1 Cu at 1.88 Å and 4 Ag at 2.53 Å"}, "shortest_distances_of_other_pairs_Å": {"Cu–Cu": 3.16, "Ag–Cu": 3.39}, "lowest_mixture_of_other_formulas": [{"formula": "AgCuF3", "space_group": "P-1", "share_of_atoms": 0.714, "formation_energy_eV_per_atom": -1.578, "structure_is_from": "the Materials Project"}, {"formula": "AgF", "space_group": "P6_3/mmc", "share_of_atoms": 0.286, "formation_energy_eV_per_atom": -1.159, "structure_is_from": "our own calculations"}], "energy_above_that_mixture_meV_per_atom": 54}, "structure": {"cell": {"a": 7.73, "b": 9.195, "c": 3.159}, "sites": [["Ag", "4e", 0.25, 0.25, 0], ["Cu", "2c", 0.5, 0, 0.5], ["F", "4g", 0.3196, 0, 0], ["F", "4j", 0, 0.2955, 0.5]], "relaxed_in": "r²SCAN", "before_relaxation": {"source": "a calculated one from the Alexandria database", "space_group": "Cmmm", "cell": {"a": 7.769, "b": 9.316, "c": 3.275}, "sites": [["Ag", "4e", 0.25, 0.25, 0], ["Cu", "2c", 0.5, 0, 0.5], ["F", "4g", 0.321, 0, 0], ["F", "4j", 0, 0.2944, 0.5]]}}, "notes_on_the_results": {"notes": ["Through its 6 F, Ag shares edges with 4 Ag and 4 Cu, and corners with 6 Ag (Ag–F–Ag 154 to 161°). Through its 6 F, Cu shares edges with 8 Ag and 2 Cu.", "The crystal lies 60 meV per atom above another structure of this formula, one from our own calculations in space group P2_1/c. That structure has a formation energy of −1.465 eV per atom and 13.3 Å³ per atom, and is listed with 14 atoms in its primitive cell. On its own mesh of k-points, that structure's gap is 1.2 eV in r²SCAN (a full calculation may find another magnetic order, and a gap that differs by about 1 eV).", "The AgF in the mixture lies 20 meV per atom below a measured form, which is in space group Fm-3m (COD 9008598).", "The relaxed crystal is itself among the listed phases, one from Alexandria.", "The magnetic order is undecided, since the lowest states are too close to rank with confidence.", "The gap depends on the order: in r²SCAN and on the same k-points, another state, with a net moment of 1.0 μB per formula unit, has a gap that is 0.11 eV narrower.", "Without a U, the gap in r²SCAN of a compound with moments on an open d shell can be several times too narrow."]}, "run_times": {"relaxation_and_ground_state": ["The learned potential PET-MAD, first guess at the structure, which DFT may not use (7 atoms): 11 s on 4 vCPUs (Intel Xeon).", "r²SCAN single point, 14 runs: from 6 s (7 atoms, 168 k-points, spin-polarised, light settings) to 22 s (14 atoms, 80 k-points, spin-polarised, light settings) on 4 vCPUs (AMD EPYC), summing to 3.2 min.", "r²SCAN single point, 4 runs (spin-polarised): from 10 s (14 atoms, 162 k-points) to 21 s (28 atoms, 48 k-points, light settings) on 16 vCPUs (AMD EPYC), summing to 53 s.", "r²SCAN relaxation (7 atoms, 168 k-points, spin-polarised, 6 steps): 10 s on 16 vCPUs (AMD EPYC).", "r²SCAN single point with band energies, 2 runs (14 atoms, 162 k-points, spin-polarised): 12 s (bands at 4 k-points) and 19 s (bands at 117 k-points) on 16 vCPUs (AMD EPYC).", "Together these used 39 vCPU-minutes."]}}